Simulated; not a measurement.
{"material": "amorphous Ti₄₈Lu₄₀Zr₁₂ oxide", "family": "amorphous high-κ oxides", "design": {"base": "Ti", "second": "Lu", "second_percent": 40, "third": "Zr", "third_percent": 12, "fourth": null, "fourth_percent": 0, "nitrogen": 0}, "nominal_atomic_percent": {"Lu": 14.29, "O": 64.29, "Ti": 17.14, "Zr": 4.29}, "method": "One cell of this glass, which learned potentials quenched from the melt and DFT then relaxed. One cell's values scatter about the glass's. Springs kept the hot anions from pairing. So fast a quench leaves more disorder than a real glass has, and the composition may really crystallise or unmix. VASP then calculated the cells in r²SCAN+rVV10 at one k-point, without spin. A cell counts as relaxed if no force is over 0.15 eV/Å. A learned potential proposes how the ions follow a strain or a field, and directions in which it slides are pinned. That can leave one cell's modulus a fifth too high. The moduli are Voigt's averages, an upper bound. Neighbours are counted within 1.32 times the cation's usual distance to its three nearest anions, and their means are over the cations. The mean bond length averages each kind of bond's median. The formation energy is from the elements' crystals and molecules, whose runs had their own cutoff and k-meshes, with no correction. The electrons' responses are plain r²SCAN's. The spectrum is of independent electrons on a finer mesh, with the empty bands raised by HSE06's shift. Tauc's line is fitted where α is 30,000 to 200,000 per cm, and no gap is given where it ends well below the cells' lowest transitions. The index is at 633 nm, from ε∞ in a finite field, with that spectrum's dispersion.", "check_against_measurements": {"summary": "Against measurements on dense films and bulk glasses of oxides and oxynitrides, this method's mean error, and its root-mean-square error in a change, were: density 1% low and 5% (45 cases); Young's modulus 18% low and 21% (29 cases); index 1% high and 3% (34 cases); dielectric constant κ 3% low and 37% (76 cases); Tauc gap 13% low and 23% (31 cases, and 1 with no value). Over amorphous materials of all sorts, they were 1% high and 2% for 50 bond lengths, and 1% high and 13% for 53 coordination numbers. No formation energy or thermal conductivity was compared.", "properties": {"density": {"bar": "met", "least_change_taken_as_resolved": "12%"}, "Young's modulus": {"bar": "missed, with an error in a change of 21% (23% among films), against a bar of 11% and 64% for predicting no change", "least_change_taken_as_resolved": "26%"}, "refractive index": {"bar": "missed, with an error in a change of 4.1% among films, against a bar of 3.5% and 19% for predicting no change", "least_change_taken_as_resolved": "7%"}, "dielectric constant κ": {"bar": "missed, with an error in a change of 37% (45% among films), against a bar of 15% and 90% for predicting no change", "least_change_taken_as_resolved": "57%"}, "Tauc gap": {"bar": "missed, with an error in a change of 23%, against a bar of 9% and 39% for predicting no change", "least_change_taken_as_resolved": "26%"}, "mean bond length": {"bar": "missed, with an error in a change of 2.7% among films, against a bar of 2% and 22% for predicting no change", "least_change_taken_as_resolved": "4%"}, "mean coordination number": {"bar": "missed, with an error in a change of 13% (15% among films), against a bar of 10% and 69% for predicting no change", "least_change_taken_as_resolved": "17%"}}}, "atoms_in_the_cell": {"Lu": 14, "O": 63, "Ti": 17, "Zr": 4}, "density_g_per_cm3": 6.509, "youngs_modulus_gpa": 125.943, "mean_coordination": 6.114, "mean_bond_length_angstrom": 2.105, "formation_energy_ev_per_atom": -3.562, "bulk_modulus_gpa": 101.311, "shear_modulus_gpa": 48.709, "failures": [], "structure_from_the_learned_potential": {"cubic_cell_side_angstrom": 10.607, "positions_angstrom": {"Lu": [[7.836, 8.442, 1.922], [8.71, 3.035, 3.728], [10.352, 0.037, 3.691], [2.23, 5.206, 3.33], [4.146, 8.298, 1.716], [7.492, 7.787, 8.729], [0.008, 9.806, 7.888], [3.767, 7.823, 8.407], [8.268, 1.608, 7.014], [1.369, 2.429, 1.941], [6.075, 0.196, 3.504], [2.633, 4.838, 7.045], [9.83, 5.477, 0.78], [6.0, 5.669, 3.146]], "O": [[1.923, 0.28, 8.135], [6.965, 2.66, 5.456], [8.096, 6.122, 10.16], [6.512, 10.53, 5.692], [4.992, 8.98, 3.67], [4.386, 1.274, 2.9], [6.097, 4.369, 1.348], [6.301, 1.486, 8.082], [3.49, 9.135, 10.24], [2.328, 0.677, 1.076], [8.682, 4.894, 2.549], [1.958, 8.375, 1.987], [9.911, 1.167, 8.679], [3.768, 6.293, 0.657], [6.047, 5.285, 5.434], [4.401, 4.292, 9.886], [4.011, 6.488, 3.488], [10.503, 4.849, 9.261], [0.602, 6.392, 4.123], [7.58, 7.063, 3.775], [4.045, 1.108, 6.377], [4.458, 3.44, 7.278], [3.795, 6.517, 6.566], [7.047, 2.199, 2.471], [9.907, 1.637, 2.171], [9.711, 7.268, 2.05], [9.669, 7.815, 8.344], [0.618, 6.997, 10.462], [2.441, 6.13, 8.862], [9.707, 1.678, 5.138], [9.925, 9.756, 1.698], [6.789, 3.725, 9.409], [0.643, 9.803, 10.139], [7.941, 9.189, 10.406], [2.138, 8.295, 4.88], [2.475, 3.916, 5.062], [3.813, 1.393, 9.175], [8.719, 4.844, 5.022], [1.136, 2.501, 6.923], [0.333, 3.664, 3.658], [8.15, 9.88, 3.668], [1.156, 4.742, 1.397], [9.165, 3.369, 7.815], [0.719, 5.914, 6.788], [7.829, 5.698, 7.677], [1.518, 1.3, 3.937], [5.546, 1.969, 0.288], [4.309, 9.129, 6.788], [7.906, 1.159, 10.594], [5.035, 3.702, 3.764], [3.24, 3.59, 1.715], [1.448, 8.165, 7.552], [6.014, 9.873, 1.388], [2.134, 3.463, 8.821], [9.281, 7.222, 5.508], [5.902, 9.615, 8.805], [0.604, 2.255, 10.476], [5.55, 6.82, 9.177], [8.522, 10.067, 7.258], [6.071, 7.073, 1.422], [10.415, 9.372, 5.554], [6.928, 7.794, 6.491], [8.849, 3.585, 0.171]], "Ti": [[2.518, 0.039, 10.082], [6.573, 10.442, 10.339], [0.225, 2.903, 8.704], [5.198, 2.753, 9.062], [4.814, 2.726, 2.097], [0.688, 7.567, 5.706], [9.355, 6.165, 3.747], [5.388, 10.607, 7.104], [7.663, 6.087, 5.966], [0.516, 8.404, 1.046], [8.39, 4.58, 9.059], [7.258, 2.877, 0.722], [0.992, 2.642, 4.992], [0.512, 6.73, 8.503], [5.468, 5.779, 0.05], [5.438, 3.547, 5.552], [2.833, 1.733, 7.59]], "Zr": [[4.012, 7.907, 5.128], [8.217, 9.055, 5.575], [9.873, 0.724, 0.269], [2.483, 4.851, 10.434]]}}, "structure_relaxed_by_dft": {"cubic_cell_side_angstrom": 10.575, "positions_angstrom": {"Lu": [[7.833, 8.452, 1.917], [8.659, 3.002, 3.713], [10.362, 0.026, 3.688], [2.28, 5.216, 3.288], [4.162, 8.268, 1.748], [7.47, 7.829, 8.673], [0.008, 9.734, 7.874], [3.739, 7.829, 8.402], [8.244, 1.535, 6.963], [1.314, 2.447, 1.92], [6.077, 0.253, 3.519], [2.647, 4.808, 7.036], [9.75, 5.467, 0.785], [6.078, 5.63, 3.103]], "O": [[1.915, 0.251, 8.118], [6.927, 2.62, 5.369], [8.018, 6.114, 10.144], [6.534, 10.529, 5.696], [5.029, 8.98, 3.689], [4.341, 1.272, 2.892], [6.069, 4.355, 1.307], [6.283, 1.488, 8.056], [3.483, 9.12, 10.244], [2.279, 0.671, 1.098], [8.545, 4.905, 2.559], [1.96, 8.316, 2.034], [9.866, 1.137, 8.616], [3.779, 6.285, 0.657], [6.053, 5.247, 5.394], [4.392, 4.299, 9.828], [4.056, 6.498, 3.455], [10.437, 4.841, 9.217], [0.616, 6.379, 4.105], [7.598, 7.095, 3.802], [4.016, 1.096, 6.356], [4.453, 3.426, 7.233], [3.838, 6.473, 6.559], [6.976, 2.193, 2.456], [9.829, 1.623, 2.156], [9.705, 7.242, 2.056], [9.658, 7.766, 8.384], [0.67, 6.942, 10.453], [2.44, 6.109, 8.831], [9.673, 1.65, 5.131], [9.908, 9.711, 1.695], [6.76, 3.711, 9.383], [0.642, 9.751, 10.111], [7.938, 9.224, 10.37], [2.194, 8.251, 4.898], [2.472, 3.932, 5.024], [3.774, 1.394, 9.157], [8.705, 4.813, 5.02], [1.137, 2.513, 6.895], [0.291, 3.67, 3.642], [8.143, 9.88, 3.65], [1.117, 4.72, 1.395], [9.099, 3.337, 7.791], [0.731, 5.883, 6.759], [7.799, 5.708, 7.663], [1.526, 1.333, 3.921], [5.506, 1.956, 0.273], [4.303, 9.111, 6.768], [7.86, 1.175, 10.549], [5.0, 3.716, 3.719], [3.208, 3.594, 1.703], [1.47, 8.125, 7.548], [5.999, 9.868, 1.399], [2.106, 3.452, 8.82], [9.277, 7.174, 5.536], [5.856, 9.597, 8.784], [0.556, 2.227, 10.432], [5.541, 6.829, 9.133], [8.46, 9.928, 7.277], [6.084, 7.065, 1.416], [10.393, 9.331, 5.534], [6.861, 7.764, 6.425], [8.815, 3.573, 0.164]], "Ti": [[2.497, 0.039, 10.073], [6.52, 10.439, 10.315], [0.204, 2.891, 8.679], [5.161, 2.761, 9.021], [4.786, 2.707, 2.071], [0.736, 7.532, 5.69], [9.345, 6.139, 3.771], [5.369, 0.014, 7.086], [7.641, 6.063, 5.95], [0.538, 8.351, 1.059], [8.348, 4.57, 9.01], [7.224, 2.876, 0.703], [0.988, 2.668, 4.971], [0.525, 6.684, 8.486], [5.5, 5.788, 0.026], [5.41, 3.531, 5.498], [2.799, 1.703, 7.566]], "Zr": [[4.084, 7.862, 5.128], [8.188, 8.996, 5.521], [9.805, 0.684, 0.251], [2.485, 4.864, 10.426]]}}, "run_times": ["melt and quench on the learned potential PET-MAD-S 1.6 (with VASP's single points, to correct its pressure), 6 runs (98 to 101 atoms): 5,930 to 9,531 s each on 4 vCPUs (AMD EPYC).", "r²SCAN+rVV10 relaxation in VASP, 6 runs (98 to 101 atoms): 1,806 to 9,459 s each on 16 vCPUs (AMD EPYC, Intel Xeon).", "r²SCAN response to a field in VASP, 4 runs (98 to 101 atoms): 1,794 to 3,997 s each on 16 vCPUs (AMD EPYC, Intel Xeon).", "r²SCAN+rVV10 force constants in VASP, 4 runs (98 to 101 atoms): 1,477 to 1,729 s each on 16 vCPUs (AMD EPYC, Intel Xeon).", "r²SCAN+rVV10 elastic constants in VASP, 6 runs (98 to 101 atoms): 2,564 to 4,748 s each on 16 vCPUs (AMD EPYC, Intel Xeon).", "HSE06 levels in VASP, 4 runs (98 to 101 atoms): 477 to 887 s each on 16 vCPUs (AMD EPYC, Intel Xeon).", "r²SCAN optical spectrum in VASP, 4 runs (98 to 101 atoms): 868 to 1,124 s each on 16 vCPUs (AMD EPYC, Intel Xeon)."]}